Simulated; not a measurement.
{"formula": "Zr6RuO", "space_group": "P-1", "property": "electric field gradients and quadrupole couplings", "method": {"name": "r²SCAN", "program": "dft", "known_error": "In our tests on 74 crystals, 83 quadrupole couplings of various elements lay typically 10% from the measured ones, and within 25% four times in five, though small ones can be far off."}, "notes": ["The gradients are for atoms at rest. Vzz is the tensor's principal value of largest size. A coupling is the size of eQVzz/h, for the isotope's tabulated quadrupole moment Q (Stone, IAEA, INDC(NDS)-0833, 2021). A site's number counts its element's sites in the structure's order."], "caution": "Some of these results are doubtful; see the notes after them.", "values": {"sites": {"Zr1": {"Vzz_1e21_V_per_m2": 8.21, "asymmetry": 0.84, "isotope": "91Zr", "quadrupole_coupling_size_MHz": 35.0, "highest_NQR_line_MHz": 9.5}, "Zr2": {"Vzz_1e21_V_per_m2": -6.39, "asymmetry": 0.96, "isotope": "91Zr", "quadrupole_coupling_size_MHz": 27.2, "highest_NQR_line_MHz": 7.23}, "Zr3": {"Vzz_1e21_V_per_m2": 5.2, "asymmetry": 0.78, "isotope": "91Zr", "quadrupole_coupling_size_MHz": 22.1, "highest_NQR_line_MHz": 6.07}, "Ru": {"Vzz_1e21_V_per_m2": 11.1, "asymmetry": 0.2, "isotope": "101Ru", "quadrupole_coupling_size_MHz": 124, "highest_NQR_line_MHz": 36.9}, "O": {"Vzz_1e21_V_per_m2": 1.67, "asymmetry": 0.84, "Vzz_axis": "at 90° to its shortest bond (to Zr)", "isotope": "17O", "quadrupole_coupling_size_MHz": 1.03, "highest_NQR_line_MHz": 0.28}}}, "structure": {"cell": {"a": 5.06, "b": 5.727, "c": 5.844, "alpha": 82.19, "beta": 66.29, "gamma": 89.6}, "sites": [["Zr", "2i", 0.098, 0.633, 0.762], ["Zr", "2i", 0.2611, 0.171, 0.4872], ["Zr", "2i", 0.4272, 0.7184, 0.1506], ["Ru", "1a", 0, 0, 0], ["O", "1h", 0.5, 0.5, 0.5]], "relaxed_in": "r²SCAN", "starting_structure": "a calculated one from the Alexandria database"}, "ground_state": {"method": "r²SCAN", "program": "dft", "energy_above_hull_meV_per_atom": 56, "magnetic_order": "none"}, "notes_on_the_results": {"notes": ["By Löwdin's projections, O's p orbital along the axis of Vzz holds 1.63 electrons, and the two across it 1.65 each on average. These counts move charge from anions to cations, so they compare only between sites with like neighbours, and to about 0.03 electron. In our tests an imbalance of under 0.2 electron followed the gradient poorly.", "At Zr1, Zr2, Zr3 and Ru, a coarser mesh of k-points may change the gradient by up to a quarter, or by 0.04 × 10²¹ V/m² where it is small.", "Where the asymmetry is near 1, Vzz's sign and axis say little."]}, "run_times": {"this_property": ["r²SCAN single point with electric field gradients, 2 runs (8 atoms): 24 s (1,386 k-points) and 48 s (2,744 k-points) on 16 vCPUs (AMD EPYC).", "r²SCAN single point (8 atoms, 640 k-points): 29 s on 16 vCPUs (Intel Xeon).", "Together these used 27 vCPU-minutes."]}}